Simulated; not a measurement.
{"formula": "Y2InCl7", "space_group": "Pnma", "property": "electronic permittivity and Born charges", "method": {"name": "HSE06 perturbation theory, with the ions held, on the structure from r²SCAN+rVV10", "program": "dft", "known_error": "In our tests of HSE06 on 19 crystals without moments, the electronic permittivity was typically 2% from the measured one, and at worst 35% too low."}, "notes": ["The indices and the reflectance, at normal incidence, hold well below the gap and above the vibrations, and the polarisability is by Clausius and Mossotti's relation. A single permittivity is a mean over directions, and the single index and the reflectance follow from the mean electronic permittivity. The principal indices are listed lowest first, and the birefringence is their spread.", "Tensors have x along a and y in the plane of a and b, and a Born tensor is that of the atom at its site's listed position, with a row for each direction of the field. An element's sites are numbered in the structure's order.", "The structure's stability wasn't tested in HSE06.", "The remaining notes are on the crystal's structure and ground state.", "The gap of a halide in r²SCAN+rVV10 is typically 25 to 35% too narrow, by our tests."], "structure": {"cell": {"a": 12.439, "b": 6.867, "c": 12.61}, "sites": [["Y", "4c", 0.2336, 0.25, 0.0337], ["Y", "4c", 0.2488, 0.25, 0.3354], ["In", "4c", 0.039, 0.25, 0.6987], ["Cl", "4c", 0.4005, 0.25, 0.1812], ["Cl", "8d", 0.1113, 0.0098, 0.9139], ["Cl", "8d", 0.1268, 0.0084, 0.4539], ["Cl", "8d", 0.1696, 0.0026, 0.1871]], "relaxed_in": "r²SCAN+rVV10", "starting_structure": "a measured one from the Crystallography Open Database"}, "values": {"electronic_permittivity": 3.39, "refractive_index": 1.84, "principal_refractive_indices": [1.802, 1.86, 1.863], "birefringence": 0.061, "reflectance_below_the_gap": 0.088, "electronic_polarisability_Å3_per_formula_unit": 28.5, "electronic_permittivity_tensor": [[3.25, 0, 0], [0, 3.47, 0], [0, 0, 3.46]], "born_charges_e": [{"site": "Y1", "mean": 3.54, "tensor": [[2.96, 0, -0.07], [0, 3.58, 0], [0.16, 0, 4.08]]}, {"site": "Y2", "mean": 3.48, "tensor": [[3.03, 0, -0.19], [0, 3.84, 0], [-0.2, 0, 3.56]]}, {"site": "In", "mean": 1.95, "tensor": [[1.76, 0, 0.32], [0, 2.14, 0], [0.17, 0, 1.96]]}, {"site": "Cl1", "mean": -1.31, "tensor": [[-1.32, 0, 0.08], [0, -1.15, 0], [0.03, 0, -1.47]]}, {"site": "Cl2", "mean": -1.26, "tensor": [[-1.05, 0.16, -0.23], [0.2, -1.45, -0.41], [-0.22, -0.43, -1.27]]}, {"site": "Cl3", "mean": -1.3, "tensor": [[-1.21, -0.03, -0.05], [-0.04, -1.48, 0.4], [-0.06, 0.41, -1.22]]}, {"site": "Cl4", "mean": -1.27, "tensor": [[-0.95, -0.4, 0.14], [-0.42, -1.28, 0.15], [0.11, 0.15, -1.58]]}]}, "ground_state": {"method": "r²SCAN+rVV10", "program": "dft", "energy_above_hull_meV_per_atom": 0, "magnetic_order": "none"}, "run_times": {"this_property": ["HSE06 single point (40 atoms, 4 k-points): 50 s on 16 vCPUs (Intel Xeon).", "HSE06 DFPT permittivity and Born charges with their ground state (40 atoms, 4 k-points, further k-points of its own for the field's response): 3.0 min on 32 vCPUs (Intel Xeon).", "Together these used 1.8 vCPU-hours."]}}